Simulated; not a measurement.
{"formula": "ZnGeP2", "space_group": "I-42d", "property": "how the gap and the moments change with volume and pressure", "method": {"name": "a calculation under pressure, starting from the crystal as relaxed in r²SCAN+D3", "program": "our DFT code", "run_in": "r²SCAN+D3", "as_run": ["Our DFT code calculated the response to pressure, in r²SCAN+D3."], "in_general": "The crystal is held at 2% less and more volume, or 1% if its gap is narrow, with its shape and atoms relaxed, in the ground state's own method and magnetic order. The gap is that method's own, and not a hybrid's. No slope counts where the two sides differ widely, as when another band edge or spin state takes over. Our DFT code or VASP gives each cell's forces, stress, moments and levels. Our DFT code relaxes the atoms, and our own scripts do so for VASP, whose stress they correct for its cutoff. They also choose the cells and take differences."}, "notes": ["Our DFT code calculated the response to pressure, in r²SCAN+D3."], "structure": {"cell": {"a": 5.419, "c": 10.676}, "sites": [["Zn", "4a", 0, 0, 0], ["Ge", "4b", 0, 0, 0.5], ["P", "8d", 0.2538, 0.25, 0.125]], "relaxed_in": "r²SCAN+D3", "starting_structure": "a measured one from the Crystallography Open Database"}, "values": {"gap's_slope_with_the_logarithm_of_the_volume_in_eV": 1.42, "gap's_slope_with_pressure_in_meV_per_GPa": -16.1, "least_direct_gap's_slope_with_the_logarithm_of_the_volume_in_eV": 2.14, "growth_of_the_moments_for_1%_more_volume_in_%": null, "bulk_modulus_under_hydrostatic_pressure_in_GPa": 88}, "notes_on_the_results": {"notes": ["Under pressure: with 2% less and more volume (steps of 0.02 in ln V), and the shape and atoms relaxed, the pressure changes by +1.83 and −1.68 GPa, which is a bulk modulus of 87.8 GPa. Each 1% of volume changes a by 0.34% and c by 0.32%.", "The r²SCAN+D3 gap changes by −30 meV when squeezed and by +27 meV when stretched, so dE/d ln V is 1.42 eV and dE/dP is −16.1 meV per GPa.", "The least direct gap changes by −44 meV when squeezed and by +42 meV when stretched, so its dE/d ln V is 2.14 eV and its dE/dP is −24.3 meV per GPa."]}, "run_times": {"this_calculation": ["Our DFT code, r²SCAN+D3 relaxation in a fixed cell, 5 runs (8 atoms, 245 k-points): from 12 s (1 step) to 45 s (2 steps) on 4 vCPUs (Intel Xeon), summing to 1.9 min.", "Our DFT code, r²SCAN+D3 single point with band energies, 3 runs (8 atoms, 75 k-points, bands at 42 k-points): 11 to 31 s each on 4 vCPUs (Intel Xeon), summing to 54 s.", "Together these used 11 vCPU-minutes."]}}